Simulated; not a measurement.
{"formula": "Sn2Se3", "space_group": "R-3c", "property": "relaxed structure and formation energy", "method": {"name": "r²SCAN+rVV10", "program": "dft"}, "notes": ["A learned potential took the relaxation's first steps, and DFT finished it. No distortion of lower symmetry was looked for, except any that an order of spins or orbitals brings, so the crystal may be unstable against one.", "The values with spin–orbit coupling rest on a further run, with no atom moved. All the others leave it out.", "The hull is built from a list of measured and predicted phases of these elements, in the same method. Most of those were relaxed by a learned potential and then loosely by DFT, which in a few left the potential's cell as it was.", "The states at the Fermi level are averaged over about 0.1 eV.", "The formation energy is relative to grey Sn and trigonal Se."], "values": {"formation_energy_eV_per_atom": -0.327, "energy_above_hull_meV_per_atom": 130, "cohesive_energy_eV_per_atom": 3.33, "band_gap_eV": 0.0, "states_at_fermi_level_per_eV_per_atom": 0.56, "unenhanced_sommerfeld_coefficient_mJ_per_K2_per_mol_of_atoms": 1.31, "density_g_per_cm3": 5.76, "volume_Å3_per_atom": 27.35, "magnetic_order": "none", "formation_energy_with_spin_orbit_eV_per_atom": -0.321, "band_gap_with_spin_orbit_eV": 0.0, "states_at_fermi_level_with_spin_orbit_per_eV_per_atom": 0.53, "dimensions_of_bonding": 3, "is_polar": false, "nearest_neighbours_Å": {"Sn–Se": 2.77}, "neighbours": {"Sn": "6 Se (3 at 2.77 and 3 at 2.88 Å) [SnSe₆ octahedron, angles 83 to 96°]", "Se": "4 Sn (2 at 2.77 and 2 at 2.88 Å)"}, "shortest_distances_of_other_pairs_Å": {"Sn–Sn": 3.7}, "lowest_mixture_of_other_formulas": [{"formula": "SnSe2", "space_group": "P-3m1", "share_of_atoms": 0.6, "formation_energy_eV_per_atom": -0.443, "structure_is_from": "the Materials Project"}, {"formula": "SnSe", "space_group": "Pnma", "share_of_atoms": 0.4, "formation_energy_eV_per_atom": -0.478, "structure_is_from": "the Materials Project"}], "energy_above_that_mixture_meV_per_atom": 130}, "structure": {"cell": {"a": 6.951, "c": 19.609}, "sites": [["Sn", "12c", 0, 0, 0.1558], ["Se", "18e", 0.3177, 0, 0.25]], "relaxed_in": "r²SCAN+rVV10", "before_relaxation": {"source": "a calculated one from the Alexandria database", "space_group": "R-3c", "cell": {"a": 7.118, "c": 19.679}, "sites": [["Sn", "12c", 0, 0, 0.1546], ["Se", "18e", 0.3116, 0, 0.25]]}}, "notes_on_the_results": {"notes": ["Through its 6 Se, Sn shares a face with 1 Sn, edges with 3 Sn, and corners with 9 Sn (Sn–Se–Sn 125 to 133°).", "Another structure of this formula, one built by analogy with a form of Sn₂S₃, in space group Pnma, lies 125 meV per atom below the crystal. That structure has a formation energy of −0.452 eV per atom and 27.0 Å³ per atom, and is listed with 20 atoms in its primitive cell. On its own mesh of k-points, that structure's gap is 0.4 eV in r²SCAN+rVV10 (a full calculation, which looks between those k-points, may find it up to 1 eV narrower, or closed).", "No lower state came from starting with parallel or opposed spins."], "on_the_method": {"known_error": "On compounds with a large volume per atom in our tests, it missed measured formation enthalpies by 0.06 eV per atom and volumes by 1.7% on average. Its competing phases and elements may have used any of our builds. Put on one zero, their energies agreed within 0.13 meV per atom in nine of ten, but about one magnetic run in fifty ended in another state."}}, "run_times": {"relaxation_and_ground_state": ["The learned potential PET-MAD, first guess at the structure, which DFT may not use (10 atoms): 11 s on 4 vCPUs (Intel Xeon).", "r²SCAN+rVV10 single point, 7 runs (10 atoms): from 13 s (50 k-points, spin-polarised) to 27 s (5×5×5 k-mesh, spin-polarised, light settings) on 4 vCPUs (AMD EPYC), summing to 2.2 min.", "r²SCAN+rVV10 single point, 4 runs: from 4 s (10 atoms, 5×5×5 k-mesh, spin-polarised, light settings) to 14 s (20 atoms, 64 k-points, spin-polarised, light settings) on 16 vCPUs (AMD EPYC), summing to 39 s.", "r²SCAN+rVV10 relaxation (10 atoms, 162 k-points, 5 steps): 10 s on 16 vCPUs (AMD EPYC).", "r²SCAN+rVV10 single point with band energies (10 atoms, 196 k-points, bands at 94 k-points): 11 s on 16 vCPUs (AMD EPYC).", "r²SCAN+rVV10 single point with density of states (10 atoms, 108 k-points, 864-point k-mesh for the density of states): 11 s on 16 vCPUs (AMD EPYC).", "r²SCAN+rVV10+SOC single point with density of states (10 atoms, 108 k-points, 864-point k-mesh for the density of states): 26 s on 16 vCPUs (AMD EPYC).", "Together these used 35 vCPU-minutes."]}}